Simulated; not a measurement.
{"formula": "Cu2C3S3", "space_group": "P-1", "property": "surface energy and work function", "of": {"face": "(1 0 0)", "terminations": ["Cu, with S at 0.17 Å beneath it as cut", "S, with Cu at 0.62 Å beneath it as cut"]}, "method": {"name": "r²SCAN on a slab", "program": "dft", "known_error": "In our r²SCAN tests, work functions were 0.2 eV too low on average and up to 0.7 (37 faces of 16 crystals), and five elements' mean surface energies within 21% of measurement; compounds' are untested."}, "notes": ["The surface stress is rough: in our test on one face of a metal, it went from 0.8 to 1.9 N/m with the mesh and the thickness.", "The cut breaks 6.5 Cu–S (2.24 to 2.36 Å) and 1.6 Cu–Cu (2.65 Å) bonds per nm², besides 3.3 Cu–S (3.04 Å) contacts, for the two new faces together.", "The slab's two sides differ, so its energy and stress are their means, and any pair of numbers is in the order of the terminations.", "The slab is bare and stoichiometric. A learned potential (PET-OMat) chose its cut and starting positions, from which r²SCAN relaxed it, with its middle held. A reconstruction may have been missed, and no other thickness was tried.", "The remaining notes are on the crystal's structure and ground state.", "r²SCAN puts Cu's and Ag's filled d levels too high, so such a compound's gap is typically 0.6 to 1.1 eV too narrow, and can close."], "caution": "Some of these results are doubtful; see the notes after them.", "values": {"mean_surface_energy_J_per_m2": 0.3, "work_function_eV": [5.07, 5.55], "mean_tensile_surface_stress_averaged_over_directions_N_per_m": 0.3, "outer_atoms_move_out_from_slab_middle_A": [{"Cu": -1.35}, {"S": -0.16}]}, "structure": {"cell": {"a": 3.878, "b": 8.24, "c": 8.318, "alpha": 63.42, "beta": 83.74, "gamma": 83.48}, "sites": [["Cu", "1a", 0, 0, 0], ["Cu", "1f", 0.5, 0, 0.5], ["Cu", "2i", 0.2037, 0.6289, 0.4761], ["C", "2i", 0.306, 0.5927, 0.09], ["C", "2i", 0.3808, 0.6832, 0.9039], ["C", "2i", 0.4288, 0.4109, 0.1848], ["S", "2i", 0.0436, 0.7063, 0.1981], ["S", "2i", 0.2358, 0.9118, 0.7845], ["S", "2i", 0.3563, 0.2994, 0.4208]], "relaxed_in": "r²SCAN", "starting_structure": "a calculated one from the Open Quantum Materials Database", "slab": {"atoms": 48, "thickness_A": 11.5, "surface_cell": {"a": 8.24, "b": 8.32, "gamma": 63.4}}}, "ground_state": {"method": "r²SCAN", "program": "dft", "energy_above_hull_meV_per_atom": 177, "magnetic_order": "none"}, "notes_on_the_results": {"notes": ["Relaxing moves Cu atoms by up to 1.4 Å, so the values are of a face that has rearranged, and may no longer end as it was cut.", "The atoms of so soft a crystal can stay where the learned potential left them, with forces under the limit, so the outer atoms' moves are unsure.", "Another cut of this face gives 0.29 J/m²."]}, "run_times": {"this_property": ["The learned potential PET-OMat, first guess at the structure, which DFT may not use (16 atoms): 12 s on 4 vCPUs (AMD EPYC).", "The learned potential PET-OMat, screening and relaxations of candidate slabs, 3 runs (at most 112 atoms): from 3.9 min (1 face) to 11 min (12 faces) on 16 vCPUs, summing to 19 min.", "r²SCAN relaxation in a fixed cell, 5 runs (cell with vacuum): from 56 s (48 atoms, 25 k-points, 6 steps) to 2.2 min (96 atoms, 15 k-points, 6 steps) on 16 vCPUs (AMD EPYC), summing to 8.1 min.", "r²SCAN single point, 10 runs: from 32 s (16 atoms, 931 k-points) to 1.9 min (96 atoms, 28 k-points, cell with vacuum) on 16 vCPUs (AMD EPYC), summing to 12 min.", "Together these used 10 vCPU-hours.", "These runs were for 5 cuts of its faces together."]}}